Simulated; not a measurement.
{"formula": "Na6WP4", "space_group": "P6_3mc", "property": "pair of antisites", "of": {"defect": "Na and W on each other's sites", "charge": 0}, "method": {"name": "r²SCAN supercell, relaxed in a fixed cell", "program": "dft", "known_error": "It wasn't checked against measurement; in our tests larger cells changed it by up to 0.52 eV, and may change it by more where the two atoms aren't neighbours or leave their sites."}, "notes": ["Two nearby atoms of unlike elements, from among Na and W, were exchanged in a supercell of 66 atoms that repeats every 11.6 Å, and all atoms were relaxed in the fixed cell.", "Only the neutral defect was calculated, though in a crystal with a gap a charged one may cost less.", "An element's sites are numbered in the order in which the structure lists them.", "The values leave out spin–orbit coupling.", "The remaining notes are on the crystal's structure and ground state.", "The gap in r²SCAN is typically 20 to 30% too narrow, by our tests."], "structure": {"cell": {"a": 9.117, "c": 7.142}, "sites": [["Na", "6c", 0.1477, 0.8523, 0], ["Na", "6c", 0.4676, 0.5324, 0.3228], ["W", "2b", "1/3", "2/3", 0.7107], ["P", "2b", "1/3", "2/3", 0.0329], ["P", "6c", 0.1946, 0.8054, 0.6083]], "relaxed_in": "r²SCAN", "starting_structure": "a calculated one from the Materials Project"}, "values": {"energy_to_exchange_two_nearby_atoms_eV": 4.09}, "ground_state": {"method": "r²SCAN", "program": "dft", "energy_above_hull_meV_per_atom": 0, "magnetic_order": "none"}, "notes_on_the_results": {"notes": ["The cheapest pair is Na1–W (3.59 Å), whose exchange takes 4.09 eV.", "The mean distance to the atoms that were nearest to each site goes from 2.90 to 2.34 Å with W on Na1's site (4 P, which end at 2.22 to 2.46 Å) and from 2.31 to 2.72 Å with Na on W's site (4 P). The distances that shorten by 0.4 Å or more, to under 3.6 Å, are 2 P–W from 2.92 to 2.24 Å, 2 P–W from 2.88 to 2.44 Å and 1 Na–Na from 3.71 to 3.30 Å. One P atom moves by 0.9 Å.", "The crystal's gap in r²SCAN is 1.52 eV, and the swap leaves 2.0 electrons in it, about 0.4 eV above the valence band, and 4.0 empty states in it, about 1.1 eV above the valence band. Further empty levels lie down to about 0.2 eV under the conduction band, and further filled levels lie up to about 0.2 eV above the valence band.", "One Na lies 7.9 Å away, about as far as the supercell reaches, yet its bond to one W, which is 4.8 Å from the defect, goes from 3.24 to 3.37 Å. So the distortion may be that of the defect and its copies together, and a lone one's may differ. A learned potential (PET-OMat) gave DFT its first guesses, and found no other low minimum by pushing the atoms around this pair, leaving aside any in which it goes back. Also relaxed: Na2–W (3.24 Å), 0.18 eV higher; Na2–W (3.49 Å), 0.85 eV higher."]}, "run_times": {"this_property": ["The learned potential PET-OMat, relaxations of a supercell with an antisite pair (66 atoms, 3 defect positions): 73 s on 16 vCPUs (Intel Xeon).", "r²SCAN relaxation in a fixed cell, 5 runs (66 atoms, 4 k-points): from 23 s (6 steps) to 64 s (11 steps) on 16 vCPUs (Intel Xeon), summing to 3.7 min.", "r²SCAN single point, 9 runs (66 atoms): from 32 s (4 k-points, spin-polarised) to 62 s (3×3×3 k-mesh) on 16 vCPUs (Intel Xeon), summing to 6.5 min.", "r²SCAN single point, 2 runs (22 atoms): 10 s (12 k-points) and 29 s (81 k-points) on 4 vCPUs (Intel Xeon).", "Together these used 3.1 vCPU-hours.", "Its runs, timed or not, include those on the perfect crystal."]}}